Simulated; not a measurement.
{"film": "amorphous silicon oxycarbide with 9% C and no H", "guest": "Y", "charge": "+1", "method": "Plane-wave PAW DFT in our DFT code, at Γ, in fixed periodic cells with one added atom of the guest. Many starts were proposed by a learned potential, and r²SCAN found every structure here, with a cutoff of 330 eV, coarse grids and a held total spin. Energies are single points at those structures, with a free spin and the program's search for lower electronic states, in r²SCAN, r²SCAN+rVV10 and PBEsol at 570 eV, and in HSE06 and DD-PBE0 at 510 eV. (The cutoffs are smooth, and the program's warnings quote their upper ends, 10% higher.) Another method may prefer another site, spin or path than r²SCAN's. DD-PBE0 is PBE0 with 1/ε∞ of exact exchange, here 0.39. A full shell with a wide gap was tested for a magnetic state only in r²SCAN. There is no spin–orbit coupling, and no thermal or zero-point term. A cell's highest filled and lowest empty Kohn–Sham levels are given where they lie at the guest, shifted for its images, which can put them outside the gap.", "cells": "The film is modelled by 5 periodic cells, with no surface, which were chosen from 12 for a low energy and a wide gap. Each was built from chosen groups, with no dangling bond, by Wooten, Winer and Weaire's bond switching on our own rough springs, at a chosen 2.3 g/cm³, so its chemistry is assumed, and a deposited film has more defects. The learned potential PET-MAD-S 1.6 then relaxed each, with or without a brief anneal, and kept whichever of 50 or more local disturbances lowered it, and r²SCAN+rVV10 relaxed it to zero stress. This record uses 3 of them.", "check_against_measurements": "This film and charge haven't been checked. In the method's main check, which it missed, singly charged ions' barriers in SiO₂ and As₂Se₃ were about a quarter too low. Six looser comparisons were from 56% too low to 31% too high, and four disputed or doubtful measurements were missed by factors of 2 to 9.", "known_errors": "Cells' barriers scatter by a median 21% of their mean. A missed chain leaves a barrier too high, and a missed site too low. Searched twice as hard from another seed, 11 barriers under 2.8 eV moved by a mean of 7% (37% at worst). Higher ones are usually too high: 11 moved by a mean of 12% (39% at worst), mostly downwards. The RPA, at r²SCAN's structures, differed from 113 full shells' barriers by a mean of 4%, and VASP's r²SCAN from 14 barriers by 1%. In cells four times as large, 9 barriers at charge +1 moved by a mean of 1.4%, and 3 other saddles weren't found again. Real films have rarer and deeper traps, and other defects, than a few small cells do.", "film_alone": {"atoms_in_a_cell": {"Si": 42, "C": 10, "O": 64}, "density_g_per_cm3": 2.38, "r²SCAN_permittivity_at_Γ_as_a_median_of_three_cells": {"static": 4.67, "optical": 2.57}, "gap_at_Γ_eV": {"r²SCAN": 5.34, "r²SCAN+rVV10": 5.29, "PBEsol": 4.69, "HSE06": 6.15, "DD-PBE0": 8.11}}, "definitions": "A cell's barrier is the highest top on the lowest chain of hops found that takes the guest from its lowest site to a site at least 10 Å away, and counts from the lowest site. The search, in r²SCAN, pulled the guest from the low sites in many directions, ran elastic bands between some of them, converged the saddles that mattered, and relaxed to both sides of each. The other methods were run only at the first site and r²SCAN's one or two highest tops, so they can miss their own highest. It's that atom's own barrier, with no field and no other defect. The charge is the whole cell's, and the barrier has no correction for its images. The film's strain energy is that of its atoms as they stand, with the guest taken away, over the untouched film. Its lasting change compares the last site with the first, each emptied and relaxed. Two of the film's atoms count as bonded up to 0.33 Å over their covalent radii's sum, unless both are Si, Ge, B or P and they share two or more N, O or C neighbours. A bond is listed as broken or made only if their distance also changes by over 0.5 Å, and a metal's contacts with metals, Si or Ge aren't listed.", "this_charge's_mean_energy_over_the_stablest_at_mid-gap_eV": {"r²SCAN": 0.0, "HSE06": 0.0}, "mean_barrier_eV": {"r²SCAN": 3.49, "r²SCAN+rVV10": 3.45, "PBEsol": 3.3, "HSE06": 3.62, "DD-PBE0": 3.76}, "methods_spread_percent_of_r²SCAN's": 13, "methods_agree_on_the_cells'_order": true, "rates": {"about": "log₁₀ of the rate a second of such a move, from each method's mean barrier, with an assumed prefactor of 10¹³ a second, no field, and the film and the charge unchanged. An error of 0.2 eV is 1.5 powers of ten at 400 °C.", "100 °C": {"r²SCAN": -34.1, "r²SCAN+rVV10": -33.6, "PBEsol": -31.6, "HSE06": -35.9, "DD-PBE0": -37.8, "r²SCAN's_slowest_and_fastest_cells": [-39.9, -28.5]}, "400 °C": {"r²SCAN": -13.1, "r²SCAN+rVV10": -12.8, "PBEsol": -11.7, "HSE06": -14.1, "DD-PBE0": -15.2, "r²SCAN's_slowest_and_fastest_cells": [-16.3, -10.0]}}, "by_cell": {"cell 1": {"search": "4 paths that a learned potential proposed, 287 pulls (69 of them drawing together atoms of the film that had lost a bond) and 9 bands met 151 sites and 27 converged saddles, in 11,228 force calls, of which the last 7,126 gained little or nothing.", "barrier_eV": {"r²SCAN": 3.92, "r²SCAN+rVV10": 3.78, "PBEsol": 3.77, "HSE06": 4.25, "DD-PBE0": 4.39}, "r²SCAN": {"lowest_site": {"film's_bonds_changed": {"broken": {"Si–O": 2}, "made": {"Si–Si": 1}}, "neighbours_Å": "O 1.99, O 2.00, O 2.29", "guest's_Bader_charge_e": 2.26, "cell's_moment_μB": 0, "lowest_empty_level": {"over_the_film's_valence_edge_eV": 3.86, "share_on_the_guest": 0.62}, "film's_strain_energy_eV": 7.59, "atoms_within_3.6_Å_of_the_guest_xyz": "O 1.24 0.72 1.38; O -1.38 -0.39 1.38; O -1.48 1.49 -0.91; Si -2.38 0.77 -2.12; O -1.37 -0.09 -2.99; Si 1.83 0.43 2.86; Si -1.88 2.96 -0.12; Si -2.22 -0.34 2.77; O -0.45 3.52 0.39"}, "highest_top": {"distance_from_the_lowest_site_Å": 8.1, "film's_bonds_changed_since_then": {"broken": {"Si–Si": 1, "Si–C": 1}, "made": {"Si–O": 2}}, "neighbours_Å": "O 2.18, O 2.27, O 2.27, O 2.60, O 2.62, O 2.94", "guest's_Bader_charge_e": 1.8, "cell's_moment_μB": 0.0, "guest's_Hirshfeld_moment_μB": 0.67, "highest_filled_level": {"over_the_film's_valence_edge_eV": 3.22, "share_on_the_guest": 0.59}, "film's_strain_energy_eV": 5.09, "atoms_within_3.6_Å_of_the_guest_xyz": "O -1.89 0.65 0.88; O -0.17 -2.05 0.94; O 0.89 2.08 0.13; O -1.94 -1.57 -0.73; O -1.22 2.05 -1.08; O 0.77 0.45 2.80; Si -2.65 1.67 -0.27; Si -1.67 -2.68 0.50; Si -0.06 3.19 -0.71; Si -2.77 -0.21 2.11; Si 2.37 2.61 0.68"}, "hops": [{"top_eV": 3.7, "neighbours_at_the_top_Å": "O 2.00, O 2.19, O 2.29", "next_site_eV": 0.86, "neighbours_there_Å": "O 1.96, O 2.28, Si 2.89", "guest_moves_Å": 0.5, "film's_largest_move_Å": 2.3}, {"top_eV": 3.36, "neighbours_at_the_top_Å": "O 2.26, O 2.27, O 2.29, O 2.52, O 2.94, O 3.03", "next_site_eV": 0.91, "neighbours_there_Å": "O 2.13, O 2.19, O 2.30, O 2.33, O 2.39, O 2.83", "guest_moves_Å": 3.5, "film's_largest_move_Å": 2.3, "lesser_sites_passed": 2}, {"top_eV": 3.62, "neighbours_at_the_top_Å": "O 2.48, O 2.64, O 2.80", "next_site_eV": 2.85, "neighbours_there_Å": "O 2.35, O 2.38, O 2.40, O 2.61, O 2.66", "guest_moves_Å": 4.9, "film's_largest_move_Å": 1.1, "lesser_sites_passed": 4}, {"top_eV": 3.92, "neighbours_at_the_top_Å": "O 2.18, O 2.27, O 2.27, O 2.60, O 2.62, O 2.94", "next_site_eV": 1.5, "neighbours_there_Å": "C 2.39, O 2.45, O 2.49, O 2.50, O 2.56, C 2.65, O 2.74, O 3.02", "guest_moves_Å": 2.8, "film's_largest_move_Å": 2.7}, {"top_eV": 2.66, "neighbours_at_the_top_Å": "O 2.27, O 2.32, C 2.41, O 2.45, O 2.45, O 2.55", "next_site_eV": 1.58, "neighbours_there_Å": "O 2.08, O 2.25, O 2.32, C 2.51, O 2.53, O 2.60, O 2.67", "guest_moves_Å": 1.9, "film's_largest_move_Å": 2.2}, {"top_eV": 2.22, "neighbours_at_the_top_Å": "O 2.04, O 2.34, O 2.40, O 2.41, O 2.48, O 2.71, O 2.86", "next_site_eV": 2.19, "neighbours_there_Å": "O 2.01, O 2.37, O 2.40, O 2.42, O 2.46, O 2.61, O 3.01", "guest_moves_Å": 1.8, "film's_largest_move_Å": 1.2}], "film's_bonds_changed_at_the_end": {"broken": {"Si–Si": 1, "Si–O": 1}, "made": {"Si–O": 2}}, "lasting_change_in_the_film_eV": 0.0}}, "cell 2": {"search": "9 paths that a learned potential proposed, 540 pulls (89 of them drawing together atoms of the film that had lost a bond) and 15 bands met 192 sites and 63 converged saddles, in 19,460 force calls, of which the last 7,417 gained little or nothing.", "barrier_eV": {"r²SCAN": 3.07, "r²SCAN+rVV10": 3.12, "PBEsol": 3.09, "HSE06": 3.22, "DD-PBE0": 3.31}, "r²SCAN": {"lowest_site": {"film's_bonds_changed": {"broken": {"Si–O": 2}}, "neighbours_Å": "O 2.04, O 2.09, O 2.30, O 2.34, O 2.63", "guest's_Bader_charge_e": 2.29, "cell's_moment_μB": 0, "highest_filled_level": {"over_the_film's_valence_edge_eV": -0.47, "share_on_the_guest": 0.01}, "lowest_empty_level": {"over_the_film's_valence_edge_eV": 3.69, "share_on_the_guest": 0.01}, "film's_strain_energy_eV": 10.33, "atoms_within_3.6_Å_of_the_guest_xyz": "O -0.08 2.03 -0.16; O 0.99 -1.36 -1.23; O 1.83 0.01 1.40; O -1.59 -0.63 1.59; O -2.19 -1.32 -0.63; Si -2.37 -1.91 0.88; Si 0.57 -1.88 -2.67; Si 2.02 -1.05 2.67; O 2.98 1.85 -0.07; Si 0.41 3.43 -0.75"}, "highest_top": {"distance_from_the_lowest_site_Å": 8.6, "film's_bonds_changed_since_then": {"broken": {"Si–C": 1, "Si–O": 1}, "made": {"Si–O": 4, "Si–Si": 1}}, "neighbours_Å": "O 1.97, O 2.27, O 2.29, O 2.58", "guest's_Bader_charge_e": 2.23, "cell's_moment_μB": 0, "lowest_empty_level": {"over_the_film's_valence_edge_eV": 2.6, "share_on_the_guest": 0.68}, "film's_strain_energy_eV": 8.54, "atoms_within_3.6_Å_of_the_guest_xyz": "O -1.43 1.06 -0.85; O 1.14 -1.74 -0.90; O 0.20 0.00 -2.29; O 1.04 -1.80 1.54; Si -1.53 0.40 -2.40; Si 0.95 -1.41 -2.53; Si 1.58 -2.78 0.31"}, "hops": [{"top_eV": 2.06, "neighbours_at_the_top_Å": "O 2.03, O 2.33, O 2.47, O 2.49, Si 2.52, O 2.74", "next_site_eV": 0.73, "neighbours_there_Å": "O 2.04, O 2.40, O 2.42, O 2.57, O 2.70, O 2.80, O 2.94", "guest_moves_Å": 1.9, "film's_largest_move_Å": 2.5}, {"top_eV": 2.26, "neighbours_at_the_top_Å": "O 1.98, O 2.38, O 2.39, O 2.45, O 2.50", "next_site_eV": 0.24, "neighbours_there_Å": "O 2.05, O 2.10, O 2.40, O 2.65, O 2.91, O 3.04", "guest_moves_Å": 2.1, "film's_largest_move_Å": 2.3, "lesser_sites_passed": 1}, {"top_eV": 1.64, "neighbours_at_the_top_Å": "O 1.99, O 2.08, O 2.35, O 2.79, Si 3.00", "next_site_eV": 0.27, "neighbours_there_Å": "O 2.02, O 2.33, O 2.38, Si 2.66", "guest_moves_Å": 0.9, "film's_largest_move_Å": 1.5, "lesser_sites_passed": 1}, {"top_eV": 3.05, "neighbours_at_the_top_Å": "O 2.17, O 2.35, O 2.84, O 2.92", "next_site_eV": 0.09, "neighbours_there_Å": "O 2.03, O 2.29, O 2.46, Si 2.67, O 2.85", "guest_moves_Å": 3.0, "film's_largest_move_Å": 2.0, "lesser_sites_passed": 1}, {"top_eV": 2.8, "neighbours_at_the_top_Å": "O 2.04, O 2.30, O 2.36, O 2.69, O 3.04", "next_site_eV": 0.14, "neighbours_there_Å": "O 2.00, O 2.36, O 2.36, O 2.42, C 2.47, O 2.52, O 2.66", "guest_moves_Å": 2.8, "film's_largest_move_Å": 3.2, "lesser_sites_passed": 2}, {"top_eV": 3.07, "neighbours_at_the_top_Å": "O 1.97, O 2.27, O 2.29, O 2.58", "next_site_eV": 2.53, "neighbours_there_Å": "O 1.99, O 2.33, O 2.54, O 2.54, O 2.98", "guest_moves_Å": 6.4, "film's_largest_move_Å": 2.6, "lesser_sites_passed": 8}], "film's_bonds_changed_at_the_end": {"broken": {"Si–O": 2, "Si–C": 1}, "made": {"Si–O": 3, "Si–Si": 1}}, "lasting_change_in_the_film_eV": 0.0}}, "cell 3": {"search": "10 paths that a learned potential proposed, 324 pulls (38 of them drawing together atoms of the film that had lost a bond) and 24 bands met 128 sites and 37 converged saddles, in 13,047 force calls, of which the last 7,231 gained little or nothing.", "barrier_eV": {"r²SCAN": 3.47, "r²SCAN+rVV10": 3.44, "PBEsol": 3.04, "HSE06": 3.4, "DD-PBE0": 3.58}, "r²SCAN": {"lowest_site": {"film's_bonds_changed": {"broken": {"Si–C": 2}}, "neighbours_Å": "O 2.33, O 2.37, C 2.40, C 2.46, O 2.57, O 2.74, O 2.85", "guest's_Bader_charge_e": 2.15, "cell's_moment_μB": 0, "highest_filled_level": {"over_the_film's_valence_edge_eV": -0.11, "share_on_the_guest": 0.1}, "film's_strain_energy_eV": 4.26, "atoms_within_3.6_Å_of_the_guest_xyz": "O 1.48 -0.56 1.72; O -0.84 -1.92 1.11; C 0.06 2.18 1.00; C -2.43 0.05 0.39; O -1.29 1.77 -1.35; O 1.55 -2.24 -0.27; O -1.64 -0.64 -2.24; Si -2.48 0.57 -1.34; Si -1.22 2.90 -0.08; Si -2.51 -1.62 1.00; Si 2.03 -2.06 1.29; Si -0.39 2.05 2.77; O 2.63 2.36 -0.30; Si 1.69 2.99 0.90"}, "highest_top": {"distance_from_the_lowest_site_Å": 2.2, "film's_bonds_changed_since_then": {"broken": {"Si–O": 1}, "made": {"Si–C": 1, "Si–O": 1}}, "neighbours_Å": "O 2.09, O 2.31, O 2.46, Si 2.59, O 2.60, C 2.71, O 2.93", "guest's_Bader_charge_e": 2.06, "cell's_moment_μB": 0, "highest_filled_level": {"over_the_film's_valence_edge_eV": 1.25, "share_on_the_guest": 0.16}, "film's_strain_energy_eV": 6.58, "atoms_within_3.6_Å_of_the_guest_xyz": "O -0.09 -1.38 1.57; O 0.57 2.03 -0.93; O 2.33 -0.15 0.78; Si -2.46 -0.63 0.49; O 0.34 2.03 1.59; C -1.97 1.82 0.31; Si -0.44 2.72 0.27; O -0.24 -2.85 -0.65; Si 0.19 -2.79 0.97; O -2.22 -0.09 2.10; Si 2.80 -1.59 0.16; O 1.83 -2.72 0.76; O 2.83 -1.16 -1.43"}, "hops": [{"top_eV": 2.34, "neighbours_at_the_top_Å": "O 2.40, C 2.44, C 2.44, O 2.56, O 2.71, O 2.84, Si 3.21", "next_site_eV": 1.59, "neighbours_there_Å": "C 2.44, C 2.48, O 2.48, O 2.55, O 2.75, Si 2.83, O 3.12", "guest_moves_Å": 0.1, "film's_largest_move_Å": 1.6, "lesser_sites_passed": 1}, {"top_eV": 3.47, "neighbours_at_the_top_Å": "O 2.09, O 2.31, O 2.46, Si 2.59, O 2.60, C 2.71, O 2.93", "next_site_eV": 1.32, "neighbours_there_Å": "O 2.07, O 2.20, O 2.38, O 2.38, O 2.56", "guest_moves_Å": 3.5, "film's_largest_move_Å": 2.1, "lesser_sites_passed": 3}, {"top_eV": 2.56, "neighbours_at_the_top_Å": "O 1.94, O 2.00", "next_site_eV": 1.71, "neighbours_there_Å": "O 2.03, O 2.34, O 2.36, O 2.40, O 2.57, O 3.03, C 3.16", "guest_moves_Å": 3.2, "film's_largest_move_Å": 2.4, "lesser_sites_passed": 2}, {"top_eV": 2.95, "neighbours_at_the_top_Å": "O 2.01, O 2.18, O 2.62", "next_site_eV": 1.46, "neighbours_there_Å": "O 2.05, O 2.07, O 2.52, O 2.77, O 2.78", "guest_moves_Å": 3.5, "film's_largest_move_Å": 1.4, "lesser_sites_passed": 2}, {"top_eV": 3.3, "neighbours_at_the_top_Å": "O 2.09, O 2.15, O 2.59, O 2.63, O 2.71", "next_site_eV": 0.73, "neighbours_there_Å": "O 2.05, O 2.25, O 2.45, O 2.52, O 2.59, O 3.01", "guest_moves_Å": 2.9, "film's_largest_move_Å": 1.8, "lesser_sites_passed": 2}, {"top_eV": 1.92, "neighbours_at_the_top_Å": "O 1.98, O 2.30", "next_site_eV": 1.78, "neighbours_there_Å": "O 1.99, O 2.48, O 2.58, Si 2.71, O 2.85", "guest_moves_Å": 2.4, "film's_largest_move_Å": 1.4, "lesser_sites_passed": 1}], "film's_bonds_changed_at_the_end": {"broken": {"Si–O": 1}, "made": {"Si–C": 2}}, "lasting_change_in_the_film_eV": -2.81}}}, "doubts": ["Some of these results are doubtful; see the notes after them."], "notes_on_the_results": {"doubts": ["At the highest top in cell 1, in r²SCAN, r²SCAN+rVV10 and PBEsol, an electron lies in the film, away from the guest.", "At the highest top in cell 1, in HSE06 and DD-PBE0, much of the spin lies in the film, away from the guest.", "At the highest top in cell 1, the state in r²SCAN, r²SCAN+rVV10, PBEsol, HSE06 and DD-PBE0 has opposite spins on different atoms, but the structure was found without spin.", "At the highest top in cell 1, the program questions the state or energy in PBEsol (changed_orbitals).", "In cell 1 the single points put the barrier far from the search's own, so an electronic state probably differs."]}, "run_times": ["further relaxations at one charge, in r²SCAN at the searches' cutoff, in our DFT code, 3 runs (117 atoms): 1,246 to 3,971 s each on 8 vCPUs (AMD EPYC, Intel Xeon).", "a stretch of the search for hops, in r²SCAN at the searches' cutoff, in our DFT code, 14 runs (117 atoms): 824 to 9,379 s each on 16 vCPUs (AMD EPYC, AMD EPYC 9755, Intel Xeon, Intel Xeon 6975P-C).", "searches for saddles and their ends with a learned potential, and not DFT, 6 runs (117 atoms): 627 to 900 s each on one shared H100.", "saddles from proposed paths, in r²SCAN at the searches' cutoff, in our DFT code, 3 runs (117 atoms): 2,632 to 4,930 s each on 8 vCPUs (AMD EPYC, AMD EPYC 9755).", "single points in r²SCAN, with the search for lower states, in our DFT code, 10 runs (116 to 117 atoms): 107 to 1,221 s each on 8 vCPUs (AMD EPYC 9755).", "single points in r²SCAN, then r²SCAN+rVV10, then PBEsol, with the search for lower states, in our DFT code, 8 runs (117 atoms): 163 to 598 s each on 8 vCPUs (AMD EPYC, AMD EPYC 9755).", "single points in HSE06, then DD-PBE0, with the search for lower states, in our DFT code, 8 runs (117 atoms): 27 to 81 s each on one H100.", "relaxations of the film with the guest taken out, in r²SCAN at the searches' cutoff, in our DFT code, 3 runs (116 atoms): 176 to 446 s each on 4 vCPUs (AMD EPYC 9755).", "bands that could complete a lower chain, in r²SCAN at the searches' cutoff, in our DFT code (117 atoms): 26 s on one H100."]}